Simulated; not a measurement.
{"formula": "Mg2MoNi9", "space_group": "R3m", "property": "plasma frequency and Fermi velocity", "method": {"name": "r²SCAN", "program": "The DFT code and BoltzTraP2 26.3.1", "known_error": "In our tests on 28 metals, its plasma frequencies missed the measured ones by 13% in the median and were mostly too high, most of all in the magnets Fe and FeSn, at 1.7 and 2.6 times the measured."}, "notes": ["BoltzTraP2 interpolated the bands from 512 irreducible k-points. The sums over the Fermi surface are at 300 K, without spin–orbit coupling. The plasma frequency is Drude's, unscreened. All electrons are taken to have one mean free path λ, which isn't calculated. Correlations that make electrons heavier are left out.", "These are the figures of the magnetic order that is given, and can change much with that order."], "caution": "The crystal's structure or ground state is in some doubt; see the notes after the results.", "values": {"plasma_frequency_eV": 2.68, "rms_fermi_velocity_1e5_m_per_s": 2.24, "resistivity_times_mean_free_path_1e-16_ohm_m2": 18.9, "lowest_plasma_frequency_eV": 2.04, "highest_plasma_frequency_eV": 2.94, "resistivity_times_mean_free_path_along_best_axis_1e-16_ohm_m2": 16.3, "resistivity_times_mean_free_path_along_worst_axis_1e-16_ohm_m2": 27.7, "spin_polarisation_of_current_percent": -12}, "structure": {"cell": {"a": 5.098, "c": 18.604}, "sites": [["Mg", "3a", 0, 0, 0], ["Mg", "3a", 0, 0, 0.2209], ["Mo", "3a", 0, 0, 0.4401], ["Ni", "9b", 0.1578, 0.8422, 0.7767], ["Ni", "9b", 0.1637, 0.8363, 0.5519], ["Ni", "9b", 0.1734, 0.8266, 0.3325]], "relaxed_in": "r²SCAN", "starting_structure": "a calculated one, made by putting other elements into a structure from the Materials Project or the Crystallography Open Database and relaxing it with the learned potential PET-OMat"}, "ground_state": {"method": "r²SCAN", "program": "dft", "energy_above_hull_meV_per_atom": 51, "magnetic_order": "ferrimagnetic"}, "notes_on_the_results": {"notes": ["The plasma frequency is 2.94 eV in the ab plane and 2.04 along c, with a root mean square of 2.68.", "The resistivity times λ is 16.3 × 10⁻¹⁶ Ω m² in the ab plane and 27.7 along c, with a harmonic mean of 18.9.", "The mean plasma frequency is 1.78 eV for the majority spin and 2.00 eV for the minority spin, which add in squares. In these sums the two spins have 0.07 and 0.56 states per eV and atom, with root-mean-square velocities of 4.47 and 1.78 × 10⁵ m/s. With one relaxation time, the current's spin polarisation is 12%, in favour of the minority spin.", "The remaining notes are on the crystal's structure and ground state.", "DFT often gives a metal weak moments that the real one lacks, so this one's may not be real."]}, "run_times": {"this_property": ["r²SCAN single point with band energies, 6 runs (12 atoms, 700 k-points, spin-polarised): from 25 s (bands at 72 k-points) to 2.0 min (bands at 256 k-points) on 16 vCPUs, summing to 5.6 min.", "BoltzTraP2, band interpolation and Boltzmann transport, 3 runs (12 atoms, 21 bands): from 7 s (512 irreducible k-points) to 9 s (72 irreducible k-points) on 4 vCPUs (Intel Xeon), summing to 24 s.", "Together these used 91 vCPU-minutes."]}}